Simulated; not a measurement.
{"formula": "Gd", "space_group": "P6_3/mmc", "property": "relaxed structure and ground state", "method": {"name": "rev-vdW-DF2", "program": "VASP 6.6.1", "in_general": "The crystal is relaxed with density functional theory in VASP, a plane-wave PAW code, using rev-vdW-DF2, a nonlocal van der Waals functional, with spin. DFT starts from a learned potential's guess (PET-MAD or PET-OMat) where that lies near the starting structure, and from the starting structure too where the guess goes far. A few collinear magnetic orders are tried wherever a moment survives, and the relaxation keeps the starting symmetry unless such an order lowers it. All this is at 0 K, for perfectly ordered crystals, without zero-point energy, spin–orbit coupling or a Hubbard U. VASP gives the energies, forces and stresses, and our own optimiser moves the atoms and the cell, with the stress corrected for the finite cutoff."}, "values": {"volume_Å3_per_atom": 31.62, "density_g_per_cm3": 8.26, "formation_energy_eV_per_atom": 0.0, "band_gap_eV": 0.0, "magnetic_order": "antiferromagnetic", "net_spin_moment_μB_per_formula_unit": 0.0, "largest_atomic_spin_moment_μB": 7.21}, "structure": {"cell": {"a": 3.578, "c": 5.706}, "sites": [["Gd", "2c", "1/3", "2/3", 0.25]], "relaxed_in": "rev-vdW-DF2", "starting_structure": "a measured one from the Crystallography Open Database", "before_relaxation": {"space_group": "P6_3/mmc", "cell": {"a": 3.636, "c": 5.783}, "sites": [["Gd", "2c", "1/3", "2/3", 0.25]]}}, "measured": ["Measured at an unlisted temperature: a = 3.636 Å and c = 5.783 Å (Spedding et al., Acta Crystallographica, 1956; COD 9010991). The relaxed volume is 4.5% smaller."], "notes_on_the_results": {"notes": ["Relaxed Gd: space group P6_3/mmc, 2 atoms in the primitive cell, 31.62 Å³ per atom, 8.26 g/cm³", "Neighbours: Gd has 12 Gd (6 at 3.52 and 6 at 3.58 Å) [anticuboctahedron].", "Formation energy: 0.000 eV per atom, from hcp Gd (space group P6_3/mmc, antiferromagnetic in rev-vdW-DF2, unlike the real metal).", "Magnetism: antiferromagnetic, with no net moment. Spins are opposed in all of the Gd–Gd pairs at 3.52 Å and in none at 3.58 Å. The spins form alternating (001) layers, 2.9 Å apart. The moments within atomic spheres, whose radii are about 0.4 of each atom's shortest bond and so grow with it, are Gd ±7.21 μB.", "This is the lowest state found from seven collinear starts. On the structure relaxed from parallel spins, rougher runs with fewer k-points give the states these energies in meV per Gd, by the share of Gd–Gd pairs that are opposed: this order (all at 3.55 Å, none at 3.60 Å and all at 5.06 Å), −15.1; 1/3 at 3.55 Å, 2/3 at 3.60 Å and all at 5.06 Å, −0.8; parallel, 0; half at 3.55 Å, 2/3 at 3.60 Å and half at 5.06 Å, +2.0. With each relaxed and with the full k-points, this state lies 16.9 meV per Gd below parallel spins. The list leaves out further states, from +3.4 up.", "Band gap (rev-vdW-DF2): none, so it is a metal. The density of states at the Fermi level, averaged over about 0.1 eV, is 1.44 per eV per atom."]}, "run_times": {"this_calculation": ["VASP, rev-vdW-DF2 single point, 12 runs (spin-polarised, light settings): from 23 s (2 atoms, 847 k-points) to 8.2 min (8 atoms, 252 k-points) on 16 vCPUs, summing to 24 min.", "The learned potential PET-OMat, finite-difference Hessian to precondition DFT's relaxation, 4 runs (2 atoms): 8 to 13 s each on 4 vCPUs (AMD EPYC), summing to 41 s.", "VASP, rev-vdW-DF2 relaxation, 4 runs (2 atoms, spin-polarised): from 1.8 min (847 k-points, 2 steps) to 5.8 min (2,250 k-points, 3 steps) on 16 vCPUs, summing to 16 min.", "VASP, rev-vdW-DF2 single point with band energies (2 atoms, 2,250 k-points, bands at 155 k-points, spin-polarised): 58 s on 16 vCPUs (AMD EPYC).", "Together these used 11 vCPU-hours."]}}